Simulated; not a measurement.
{"formula": "La4FeSb2S10", "space_group": "Pbcm", "property": "orbital make-up of the electronic states", "method": {"name": "r²SCAN, with Löwdin's projections of the states", "program": "our DFT code", "known_error": "In our tests on 61 crystals, our DFT code and VASP agreed within 0.05 eV on a centre and 1 point on a share nine times in ten, but another choice of orbitals often changes a share by 10 to 60% of itself, and typically moves a centre by 0.1 eV, or by 0.3 for an early metal's d and 0.7 for a metal's p."}, "notes": ["Our DFT code projects the states on free atoms' orbitals, made orthogonal by Löwdin's method, and our own script averages over energy, so counts and shares are approximate.", "A shell's centre is the mean energy of the middle 80% of its filled states, over all its element's atoms, and its marks are the means around their 10% and 90% points. Its count includes its share of the bonds, so a formally empty shell has one too.", "Energies are from the valence-band top, and states are counted down to −12 eV, or −17 for La 5d, Sb 5s, Sb 5p and S 3p. A shell may have gaps between its marks, so its centre is a mean and needn't be a level. Weight in a distant band can pull a mark far out, and the centre too.", "The shares of the highest filled and the lowest empty state are means over any states that are degenerate with them. Those within 0.3 eV can differ, since a flatter band nearby can outweigh that state.", "The rest of the states lies in shells that aren't named, such as most elements' outer s, or in no orbital, as between the atoms. Most metals' empty p shells aren't projected on, so their neighbours' counts and shares take in part of that weight.", "The d shell of La is wide enough to take in part of the neighbours' states, so its weight in the filled states can be too high.", "The f shell of La is empty in the free atom, so its count is mixed in from other states, and its weight in the filled states depends much on the projection.", "r²SCAN puts the empty f levels of La too low, so their share of the lowest empty states can be too high.", "These states are calculated without spin–orbit coupling, which would split Sb 5p.", "The remaining notes are on the crystal's structure and ground state.", "r²SCAN can choose the wrong magnetic order, or give one to a crystal that really has none."], "caution": "The crystal's structure or ground state is in some doubt; see the notes after the results.", "values": {"filled_shells": {"La 5d": {"electrons_per_atom": 1.7, "centre_eV": null, "lower_mark_eV": null, "upper_mark_eV": -2.1}, "La 4f": {"electrons_per_atom": 0.2, "centre_eV": -2.55, "lower_mark_eV": -4.5, "upper_mark_eV": -1.3}, "Fe 3d": {"electrons_per_atom": 6.4, "centre_eV": -3.52, "lower_mark_eV": -5.2, "upper_mark_eV": -0.7}, "Sb 5s": {"electrons_per_atom": 1.7, "centre_eV": -9.34, "lower_mark_eV": -14.5, "upper_mark_eV": -2.5}, "Sb 5p": {"electrons_per_atom": 2.4, "centre_eV": null, "lower_mark_eV": null, "upper_mark_eV": -2.5}, "S 3p": {"electrons_per_atom": 4.7, "centre_eV": -3.42, "lower_mark_eV": -5.4, "upper_mark_eV": -1.8}}, "shares_within_0.3_eV_of_the_valence_band_top_percent": {"Fe 3d": 70, "S 3p": 16, "La 5d": 6, "La 4f": 4, "Sb 5p": 1, "the rest": 3}, "shares_within_0.3_eV_of_the_conduction_band_bottom_percent": {"Fe 3d": 65, "La 5d": 11, "S 3p": 11, "La 4f": 6, "Sb 5p": 1, "the rest": 5}, "shares_of_the_highest_filled_state_percent": {"Fe 3d": 73, "S 3p": 18, "La 4f": 3, "La 5d": 3, "the rest": 2}, "shares_of_the_lowest_empty_state_percent": {"Fe 3d": 56, "La 5d": 25, "S 3p": 6, "La 4f": 4, "Sb 5p": 1, "the rest": 7}}, "structure": {"cell": {"a": 15.109, "b": 7.679, "c": 13.352}, "sites": [["La", "4c", 0.1245, 0.25, 0], ["La", "4c", 0.6256, 0.25, 0], ["La", "4d", 0.1907, 0.618, 0.25], ["La", "4d", 0.4376, 0.3773, 0.25], ["Fe", "4c", 0.3767, 0.25, 0], ["Sb", "4d", 0.0366, 0.9566, 0.25], ["Sb", "4d", 0.2841, 0.0455, 0.25], ["S", "4d", 0.1265, 0.2354, 0.25], ["S", "4d", 0.3739, 0.7598, 0.25], ["S", "8e", 0.0441, 0.5744, 0.1049], ["S", "8e", 0.2088, 0.588, 0.605], ["S", "8e", 0.2914, 0.0768, 0.6012], ["S", "8e", 0.4639, 0.0884, 0.1045]], "relaxed_in": "r²SCAN", "starting_structure": "a measured one from the Crystallography Open Database"}, "ground_state": {"method": "r²SCAN", "program": "our DFT code", "energy_above_hull_meV_per_atom": 0, "magnetic_order": "antiferromagnetic"}, "notes_on_the_results": {"notes": ["Part of La 5d lies far down, among the s bands, which pull its lower mark down to −12.9 eV, and can pull its centre too, which comes out at −4.63 eV, so neither is given as a value.", "Part of Sb 5p lies far down, among the s bands, which pull its lower mark down to −13.2 eV, and can pull its centre too, which comes out at −5.53 eV, so neither is given as a value.", "The remaining notes are on the crystal's structure and ground state.", "The ground state's band edges weren't searched for again with spin–orbit coupling, so its gap with that may be too wide.", "Without a U, the gap in r²SCAN of a compound with moments on an open d shell can be several times too narrow."]}, "run_times": {"this_property": ["Our DFT code, r²SCAN single point with density of states (68 atoms, 36 k-points, 160-point k-mesh for the density of states, spin-polarised): 45 min on 16 vCPUs (AMD EPYC)."]}}